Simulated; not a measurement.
{"formula": "Cu2ZrGe", "space_group": "Cmcm", "property": "relaxed structure and formation energy", "method": {"name": "r²SCAN", "program": "dft", "known_error": "On alloys and other crystals with few anions or none in our tests, it missed measured formation enthalpies by 0.05 eV per atom and volumes by 1.5% on average. Its competing phases and elements may have used any of our builds. Put on one zero, their energies agreed within 0.13 meV per atom in nine of ten, but about one magnetic run in fifty ended in another state."}, "notes": ["A learned potential took the relaxation's first steps, and DFT finished it. No distortion of lower symmetry was looked for, except any that an order of spins or orbitals brings, so the crystal may be unstable against one.", "The hull is built from a list of measured and predicted phases of these elements, in the same method. Most of those were relaxed by a learned potential and then loosely by DFT, which in a few left the potential's cell as it was.", "In our tests the cohesive energies of 22 transition metals missed by 0.4 eV per atom on average, and a compound carries its elements' errors in proportion.", "The states at the Fermi level are averaged over about 0.1 eV.", "The formation energy is relative to fcc Cu, ω-Zr (lower in r²SCAN than its usual form) and diamond Ge.", "Our list of phases has no other structure of this formula, so none was compared."], "structure": {"cell": {"a": 3.997, "b": 9.572, "c": 6.314}, "sites": [["Cu", "8f", 0, 0.1229, 0.0547], ["Zr", "4c", 0, 0.4161, 0.25], ["Ge", "4c", 0, 0.705, 0.25]], "relaxed_in": "r²SCAN", "before_relaxation": {"source": "a calculated one from the Alexandria database", "space_group": "Cmcm", "cell": {"a": 4.043, "b": 9.629, "c": 6.366}, "sites": [["Cu", "8f", 0, 0.1229, 0.0544], ["Zr", "4c", 0, 0.416, 0.25], ["Ge", "4c", 0, 0.7049, 0.25]]}}, "values": {"formation_energy_eV_per_atom": -0.384, "energy_above_hull_meV_per_atom": 98, "cohesive_energy_eV_per_atom": 4.72, "band_gap_eV": 0.0, "states_at_fermi_level_per_eV_per_atom": 0.33, "unenhanced_sommerfeld_coefficient_mJ_per_K2_per_mol_of_atoms": 0.78, "density_g_per_cm3": 8.0, "volume_Å3_per_atom": 15.1, "magnetic_order": "none", "dimensions_of_bonding": 3, "is_polar": false, "nearest_neighbours_Å": {"Cu–Cu": 2.45, "Cu–Ge": 2.48, "Zr–Ge": 2.77}, "neighbours": {"Cu": "2 Cu at 2.45 and 2.47 Å, 3 Ge (2 at 2.48 and 1 at 2.53 Å) and 5 Zr (2 at 2.80 and 3 at 3.07 Å)", "Zr": "3 Ge (1 at 2.77 and 2 at 2.84 Å), 10 Cu (4 at 2.80 and 6 at 3.07 Å) and 2 Zr at 3.54 Å [2 more Ge at 3.36 Å]", "Ge": "6 Cu (4 at 2.48 and 2 at 2.53 Å) and 3 Zr (1 at 2.77 and 2 at 2.84 Å)"}, "shortest_distances_of_other_pairs_Å": {"Ge–Ge": 3.83}, "lowest_mixture_of_other_formulas": [{"formula": "ZrCuGe", "space_group": "I4/mmm", "share_of_atoms": 0.75, "formation_energy_eV_per_atom": -0.643, "structure_is_by_analogy": true}, {"formula": "Cu", "share_of_atoms": 0.25}], "energy_above_that_mixture_meV_per_atom": 98}, "notes_on_the_results": {"notes": ["No lower state came from starting with parallel or opposed spins."]}, "run_times": {"relaxation_and_ground_state": ["The learned potential PET-MAD, first guess at the structure, which DFT may not use (8 atoms): 14 s on 4 vCPUs (AMD EPYC).", "r²SCAN single point, 8 runs (8 atoms): from 11 s (288 k-points, light settings) to 43 s (300 k-points, spin-polarised, light settings) on 4 vCPUs (Intel Xeon), summing to 3.2 min.", "r²SCAN single point, 4 runs (16 atoms, spin-polarised, light settings): from 8 s (150 k-points) to 16 s (144 k-points) on 16 vCPUs (AMD EPYC), summing to 46 s.", "r²SCAN relaxation (8 atoms, 288 k-points, 6 steps): 8 s on 16 vCPUs (AMD EPYC).", "r²SCAN single point with band energies (8 atoms, 384 k-points, bands at 330 k-points): 14 s on 16 vCPUs (Intel Xeon).", "Together these used 32 vCPU-minutes."]}}